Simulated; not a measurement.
{"formula": "CoNb3S6", "space_group": "P6_322", "property": "surface energy and work function", "of": {"face": "(1 0 -1 0)", "termination": "half a plane of Nb2S4, with CoNb2S4 at 1.67 Å beneath it as cut"}, "method": {"name": "r²SCAN on a slab", "program": "dft", "known_error": "In our r²SCAN tests on four faces of Fe and Ni, work functions were 0.25 to 1.0 eV too low, and Fe's mean surface energy matched measurement; other magnets' are untested."}, "notes": ["The slab was started in the crystal's magnetic order, and no other was tried at the face.", "The surface stress is rough: in our test on one face of a metal, it went from 0.8 to 1.9 N/m with the mesh and the thickness.", "The moments are sizes, for each element's outermost atoms, however deep those lie. Each is within a sphere whose radius is about 0.4 of its atom's shortest bond, so a change in that bond at the face changes the value by that alone.", "The cut leaves half of one plane on each side, and a face that ends in a whole plane can have very different values.", "The cut breaks 11.5 Nb–Nb (3.35 to 3.36 Å), 11.5 Nb–S (2.48 to 2.49 Å) and 2.9 Co–S (2.40 Å) bonds per nm², for the two new faces together.", "The slab is bare and stoichiometric. A learned potential (PET-OMat) chose its cut and starting positions, from which r²SCAN relaxed it. A reconstruction may have been missed, and no other thickness was tried.", "The remaining notes are on the crystal's structure and ground state.", "Without a U, r²SCAN can turn an insulating sulfide or selenide with moments into a metal, as r²SCAN did GaV₄S₈ in our tests, though most such metals had no gap in HSE06 either.", "r²SCAN can give a metal moments that are too large, or that the real one lacks, and can choose the wrong order."], "caution": "The crystal's structure or ground state is in some doubt; see the notes after the results.", "values": {"surface_energy_J_per_m2": 1.45, "work_function_eV": 4.44, "tensile_surface_stress_averaged_over_directions_N_per_m": 0.0, "outer_atoms_move_out_from_slab_middle_A": {"S": -0.01, "Nb": -0.28}, "moment_within_spheres_of_topmost_atoms_μB": {"Co": 1.69}, "their_moment_within_spheres_in_the_crystal_μB": {"Co": 2.09}}, "structure": {"cell": {"a": 5.802, "c": 11.982}, "sites": [["Co", "2c", "1/3", "2/3", 0.25], ["Nb", "2a", 0, 0, 0], ["Nb", "4f", "1/3", "2/3", 0.5019], ["S", "12i", 0.0015, 0.3336, 0.3701]], "relaxed_in": "r²SCAN", "starting_structure": "a calculated one from the Materials Project", "slab": {"atoms": 80, "thickness_A": 20.1, "surface_cell": {"a": 5.8, "b": 11.98, "gamma": 90.0}}}, "ground_state": {"method": "r²SCAN", "program": "dft", "energy_above_hull_meV_per_atom": 0, "magnetic_order": "antiferromagnetic"}, "notes_on_the_results": {"notes": ["Another cut of this face gives 1.47 J/m², as the mean of its two sides.", "The remaining notes are on the crystal's structure and ground state.", "In its magnetic order, a distortion shifts atoms by up to 0.01 Å, which is averaged out in the structure that is given."]}, "run_times": {"this_property": ["The learned potential PET-OMat, first guess at the structure, which DFT may not use (40 atoms): 12 s on 4 vCPUs (AMD EPYC).", "The learned potential PET-OMat, screening and relaxations of candidate slabs, 5 runs: from 10 s (at most 96 atoms) to 4.0 min (at most 152 atoms, 3 faces) on 16 vCPUs, summing to 10 min.", "r²SCAN relaxation in a fixed cell, 4 runs (28 k-points, spin-polarised, cell with vacuum): from 2.0 min (40 atoms, 4 steps) to 12 min (80 atoms, 11 steps) on 16 vCPUs (AMD EPYC), summing to 25 min.", "r²SCAN relaxation in a fixed cell, 2 runs (120 atoms, 12 k-points, spin-polarised, cell with vacuum): 8.0 min (7 steps) and 41 min (23 steps) on 32 vCPUs (AMD EPYC).", "r²SCAN single point, 7 runs (spin-polarised): from 2.2 min (40 atoms, 60 k-points, cell with vacuum) to 11 min (80 atoms, 50 k-points, cell with vacuum) on 16 vCPUs (AMD EPYC), summing to 35 min.", "r²SCAN single point, 2 runs (120 atoms, 25 k-points, spin-polarised, cell with vacuum): 8.4 to 9.2 min each on 32 vCPUs (AMD EPYC).", "Together these used 54 vCPU-hours.", "These runs were for 6 cuts of its faces together."]}}